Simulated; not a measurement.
{"formula": "MnPt12Zn3", "space_group": "P4/mmm", "property": "magnetocrystalline anisotropy and orbital moments", "method": {"name": "r²SCAN with spin–orbit coupling, in the projected form, by second variation, summed by tetrahedra", "program": "dft", "known_error": "On 20 ferromagnetic metals in our tests, given their measured structures and orders, it had the measured easy direction for 16 and the anisotropy constant within a factor of two for 10, but another order can reverse its sign. r²SCAN has no unique form for spins that can tilt. On 60 random magnets with small cells, in the DFT code but with smearing, older PAW data and coarser k-meshes, the spin–orbit part in its multicollinear form, which we trust less, differed from the projected form's by a median of 21%, and had the other sign for 6. In the projected form, second variation came within 10% of self-consistent runs for 56 of the 58 of those that had both."}, "notes": ["With so heavy an element, second variation can be a third off a self-consistent result.", "The anisotropy is for 0 K, and includes the dipolar energy. We haven't tested the orbital moments against measurements.", "An element's sites are numbered as they come in the structure.", "The remaining notes are on the crystal's structure and ground state.", "r²SCAN can give a metal moments that are too large, or that the real one lacks, and can choose the wrong order."], "caution": "The crystal's structure or ground state is in some doubt; see the notes after the results.", "structure": {"cell": {"a": 3.9, "c": 15.574}, "sites": [["Mn", "1a", 0, 0, 0], ["Pt", "1c", 0.5, 0.5, 0], ["Pt", "1d", 0.5, 0.5, 0.5], ["Pt", "2h", 0.5, 0.5, 0.25], ["Pt", "4i", 0, 0.5, 0.1253], ["Pt", "4i", 0, 0.5, 0.3751], ["Zn", "1b", 0, 0, 0.5], ["Zn", "2g", 0, 0, 0.2513]], "relaxed_in": "r²SCAN", "starting_structure": "a calculated one from the Alexandria database"}, "values": {"anisotropy_constant_MJ_per_m3": -0.34, "anisotropy_energy_meV_per_magnetic_atom": -0.5, "easy_plane_at_right_angles_to": "c", "direction_is_clear_of_the_k_point_error": true, "field_that_turns_it_out_of_the_plane_T": 3.9, "spin_magnetisation_T": 0.22, "orbital_moments_μB": {"spins along c": {"Mn": 0.025, "Pt1": 0.019, "Pt2": 0.005, "Pt3": 0.004, "Pt4": 0.007, "Pt5": 0.006}, "spins along a": {"Mn": 0.03, "Pt1": 0.011, "Pt2": 0.01, "Pt3": 0.007, "Pt4": 0.004, "Pt5": 0.01}}}, "ground_state": {"method": "r²SCAN", "program": "dft", "energy_above_hull_meV_per_atom": 0, "magnetic_order": "ferromagnetic", "kind_of_order_is_decided_in_this_method": false}, "notes_on_the_results": {"notes": ["Spin–orbit coupling is added to the collinear state by second variation. In r²SCAN the spin moments within atomic spheres are Mn 4.02, Pt1 0.18, Pt4 0.11 μB.", "The spins lie in the plane at right angles to c. Along c they cost 0.50 meV per magnetic atom more, so K = −0.336 MJ/m³, to within about 0.048 from the k-points and how they are summed.", "In meV per magnetic atom, the energy along a less that along c is made of −0.55 from spin–orbit coupling in second variation with smearing, +0.14 from removing the smearing and −0.09 from the dipolar fields between the atoms (without a sample's shape). Half the change in each element's spin–orbit energy is Mn +0.14, Pt −0.56, Zn −0.01. That splits what two elements cause together equally between them, and would add up to the first part if second order were exact.", "Orbital moments are means over a site's atoms, projected on orthogonalised (Löwdin) atomic orbitals, in second variation, and positive where parallel to the atom's spin.", "As a magnet it has no easy axis, and so no magnetic hardness.", "The dipolar part is summed over the spin density of the run without spin–orbit coupling. It leaves out each atom's field on itself, taking an atom to be all the points that lie nearest to it.", "In its projected form, r²SCAN sees the spin density only along the direction that is being tested, so a tilt of the spins away from that direction has no exchange field.", "The finest k-mesh has 5,400 points. The directions' energies are summed on it by tetrahedra, which have no smearing but converge more slowly with the k-mesh. The density, the spin and orbital moments and the elements' shares have a Gaussian smearing of 0.1 eV. The PAW data and the cutoff, of 627 eV, are the defaults of the DFT code.", "The remaining notes are on the crystal's structure and ground state.", "The magnetic order is undecided, since the lowest states are too close to rank with confidence."]}, "run_times": {"this_property": ["r²SCAN single point (16 atoms, 200 k-points, spin-polarised): 32 s on 8 vCPUs (Intel Xeon).", "NumPy and SciPy, dipolar sum over the spin density: 7 s on 8 vCPUs (Intel Xeon).", "r²SCAN single point with force-theorem magnetic anisotropy, continued from the converged state, 2 runs (16 atoms, 200 k-points, spin-polarised): 4.2 min (1,600-point k-mesh for the non-self-consistent bands) and 8.8 min (5,400-point k-mesh for the non-self-consistent bands) on 8 vCPUs (Intel Xeon).", "Together these used 1.8 vCPU-hours."]}}